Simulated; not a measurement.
{"formula": "KSr(CO3)F", "space_group": "P-6m2", "property": "shifts of the vibrations at Γ with pressure", "method": {"name": "harmonic modes at Γ, from force constants by perturbation theory in r²SCAN, in cells with 2% less and more volume, with the shape and atoms relaxed", "program": "The DFT code, with our own scripts for the modes and their slopes", "known_error": "In our tests on 14 insulators without moments, half of 62 measured slopes, all under 10 cm⁻¹ per GPa, were met within 0.4, and nine in ten within 1.1."}, "notes": ["A Grüneisen parameter is −d ln ν/d ln V, and a slope is that times the frequency over the bulk modulus, both at zero pressure and 0 K.", "In our tests, two codes' Grüneisen parameters differed by up to 0.15 for lines above 170 cm⁻¹, and mostly by up to 0.4 for those from 90 to 150, and none under 90 was compared. For a line near 90 cm⁻¹ that pressure softens fast, they were −5.9 and −4.4.", "Polar modes are taken at their transverse frequencies.", "Wavevectors q are in the reciprocal axes of the conventional cell.", "The remaining notes are on the crystal's structure and ground state.", "The gap in r²SCAN is typically 20 to 30% too narrow, by our tests."], "caution": "Some of these results are doubtful; see the notes after them.", "structure": {"cell": {"a": 5.247, "c": 4.71}, "sites": [["K", "1a", 0, 0, 0], ["Sr", "1d", "1/3", "2/3", 0.5], ["C", "1f", "2/3", "1/3", 0.5], ["O", "3k", 0.8086, 0.1914, 0.5], ["F", "1c", "1/3", "2/3", 0]], "relaxed_in": "r²SCAN", "starting_structure": "a measured one from the Crystallography Open Database"}, "values": {"highest_mode_slope_cm-1_per_GPa": 5.3, "highest_mode_gruneisen_parameter": 0.18, "least_gruneisen_parameter_of_modes_from_50_cm-1": -0.9, "modes": [{"frequency_cm-1": 66, "symmetry": "E′", "allowed_in": "Raman and infrared", "gruneisen_parameter": -0.4, "slope_cm-1_per_GPa": -0.5, "kinetic_energy_and_motion": "F 70%, K 30%"}, {"frequency_cm-1": 105, "symmetry": "E″", "allowed_in": "Raman", "gruneisen_parameter": -0.9, "slope_cm-1_per_GPa": -1.8, "kinetic_energy_and_motion": "O 100%; turns CO₃ groups"}, {"frequency_cm-1": 105, "symmetry": "A2″", "allowed_in": "infrared", "gruneisen_parameter": 4.8, "slope_cm-1_per_GPa": 10.1, "kinetic_energy_and_motion": "K 57%, O 34%"}, {"frequency_cm-1": 116, "symmetry": "E′", "allowed_in": "Raman and infrared", "gruneisen_parameter": 0.0, "slope_cm-1_per_GPa": -0.1, "kinetic_energy_and_motion": "K 51%, F 21%, Sr 19%"}, {"frequency_cm-1": 133, "symmetry": "A2″", "allowed_in": "infrared", "gruneisen_parameter": -0.5, "slope_cm-1_per_GPa": -1.3, "kinetic_energy_and_motion": "Sr 42%, K 24%, O 22%"}, {"frequency_cm-1": 202, "symmetry": "E′", "allowed_in": "Raman and infrared", "gruneisen_parameter": 2.49, "slope_cm-1_per_GPa": 10.1, "kinetic_energy_and_motion": "O 50%, Sr 38%; shifts CO₃ groups"}, {"frequency_cm-1": 223, "symmetry": "A2′", "allowed_in": "neither Raman nor infrared", "gruneisen_parameter": 2.95, "slope_cm-1_per_GPa": 13.2, "kinetic_energy_and_motion": "O 100%; turns CO₃ groups"}, {"frequency_cm-1": 376, "symmetry": "A2″", "allowed_in": "infrared", "gruneisen_parameter": 2.38, "slope_cm-1_per_GPa": 17.9, "kinetic_energy_and_motion": "F 85%, Sr 15%"}, {"frequency_cm-1": 706, "symmetry": "E′", "allowed_in": "Raman and infrared", "gruneisen_parameter": 0.24, "slope_cm-1_per_GPa": 3.3, "kinetic_energy_and_motion": "O 93%; bends CO₃ groups"}, {"frequency_cm-1": 863, "symmetry": "A2″", "allowed_in": "infrared", "gruneisen_parameter": 0.01, "slope_cm-1_per_GPa": 0.2, "kinetic_energy_and_motion": "C 79%, O 21%; bends CO₃ groups"}, {"frequency_cm-1": 1070, "symmetry": "A1′", "allowed_in": "Raman", "gruneisen_parameter": 0.18, "slope_cm-1_per_GPa": 3.8, "kinetic_energy_and_motion": "O 100%; stretches C–O symmetrically"}, {"frequency_cm-1": 1441, "symmetry": "E′", "allowed_in": "Raman and infrared", "gruneisen_parameter": 0.18, "slope_cm-1_per_GPa": 5.3, "kinetic_energy_and_motion": "C 74%, O 26%; stretches C–O antisymmetrically"}], "bulk_modulus_GPa": 50, "percent_change_of_axes_for_1_percent_of_volume": {"a": 0.33, "c": 0.35}}, "ground_state": {"method": "r²SCAN", "program": "dft", "energy_above_hull_meV_per_atom": 8, "magnetic_order": "none"}, "notes_on_the_results": {"notes": ["Its harmonic spectrum, by frozen waves, has a mode of 43i cm⁻¹ at q = (1/4, 1/4, 1/2), so the crystal may distort at 0 K, and all of this is for the undistorted structure."]}, "run_times": {"this_property": ["r²SCAN relaxation in a fixed cell, 5 runs (7 atoms, 392 k-points): from 11 s (1 step) to 17 s (3 steps) on 4 vCPUs (AMD EPYC), summing to 67 s.", "r²SCAN DFPT Γ-point phonons with their ground state, 3 runs (7 atoms, 5×5×5 k-mesh): 31 to 35 s each on 4 vCPUs (Intel Xeon), summing to 1.7 min.", "Together these used 11 vCPU-minutes."]}}